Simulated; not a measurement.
{"fragment": "SiH2F2", "formula": "SiH2F2", "face": "HfSi(210)", "about": "Part of a network of reactions for the thermal atomic layer deposition of HfSi on itself. The slab was cut from the crystal at rev-vdW-DF2's lattice (a = 6.878, b = 3.778, c = 5.234 Å), and is 6.0 Å thick, with its lowest 42% of atoms held and Si outermost. In rev-vdW-DF2 it had the lowest surface energy of 39 endings of 9 low-index faces that aren't polar, each in its smallest cell, at chemical potentials midway between those of the film's equilibria with its two neighbouring solids. In rev-vdW-DF2's tests of this slab with Cl, CO and an adatom, a finer k-mesh than the energies' moved an energy of adsorption by up to 0.004 eV (0.2%), a wider cell (where the site was the same) by 0.009 eV (0.5%), and more held layers by 0.07 eV (4.1%), where the percentages are of those energies' mean size.", "method": "Plane-wave PAW DFT. rev-vdW-DF2 made the structures and vibrations, from starts that learned potentials proposed, and r²SCAN+rVV10, optB88-vdW and RPBE are single points on those structures. optB88-vdW is close kin to rev-vdW-DF2, so their agreement shows little, and RPBE has no dispersion, so it binds large fragments too weakly. A star marks what is adsorbed. Each fragment is alone in its cell on a clean face, where a film that grows is crowded and rough. Energies are electronic, with no zero-point energy unless they say so. The slab is Hf24Si24, with its lowest 20 atoms held, in a cell of 1.07 nm² by 22.5 Å, with a dipole correction. Its k-mesh is 2×2 shifted for structures and 3×3 for energies, which are extrapolated from a Gaussian smearing of 0.2 eV. Each energy had a search for lower electronic states. rev-vdW-DF2's also tested for a magnet, and the other methods have spin only where it found one. Free molecules and solids were relaxed in rev-vdW-DF2 too, in cells and meshes of their own, and each method has one cutoff for them and the slab. Atoms count as bonded within 1.22 times the sum of their covalent radii plus 0.1 Å, and hollows of different stacking aren't told apart. Wavenumbers are with the slab held still, so by the reduced mass the stretch of a bond to one of its atoms is too low, by up to about half where that atom is much the lighter.", "search": "The learned potential PET-MAD relaxed 112 starts, which were made by bringing the free molecule down onto the face, and as that could put its centre on the slab, 48 more that were docked. It then tried 64 changes to the lowest. Another learned potential relaxed 144 more starts. DFT relaxed 5 of the proposed structures.", "known_errors": ["Against 9 binding energies of H, O and small molecules on Ru, Rh and Ir, derived from measurements, the mean absolute error was 0.33 eV (29% of the mean size) in rev-vdW-DF2, 0.49 (43%) in r²SCAN+rVV10, 0.33 (29%) in optB88-vdW and 0.29 (25%) in RPBE. In rev-vdW-DF2, all of them were too strong. RPBE's error is mostly that of NH₃ and two alkanes, which it binds too weakly or not at all. In rev-vdW-DF2, 7 differences between them of over 0.2 eV (0.61 on average) were 25% off, and 100% had the right sign. So rev-vdW-DF2 missed our pass mark (0.2 eV and 25%, with differences under 50% off and 85% right in sign). Trends between faces are barely tested. No measured case had a halogen, a precursor or a large ligand, or was on Mo or a compound.", "A random 75 early fragments were searched again, about three times as hard and from another seed. In rev-vdW-DF2 that found a state over 0.1 eV lower (3% of a mean formation energy) in 6 of them, by at most 0.8 eV. The larger ones among them had had about 50 to 65 starts on PET-MAD, where later ones have 112."], "adsorption_energy_eV": {"reaction": "SiH2F2(g) → SiH2F2*", "rev-vdW-DF2": -1.35, "r²SCAN+rVV10": -1.51, "optB88-vdW": -1.3, "RPBE": -0.69, "range": "0.82 eV, 68% of their mean size (0.21 eV without RPBE)", "signs": "agree"}, "formation_energy_eV": {"reaction": "2 HF(g) + SiH4(g) → SiH2F2* + 2 H2(g)", "rev-vdW-DF2": -3.83, "r²SCAN+rVV10": -4.12, "optB88-vdW": -3.89, "RPBE": -2.91, "range": "1.21 eV, 33% of their mean size (0.29 eV without RPBE)", "signs": "agree"}, "desorption": {"about": "Whole, by detailed balance with an ideal gas, assuming that every collision sticks with no barrier, on 15 sites a nm². It may react sooner. The adsorbate's atoms vibrate harmonically on a rigid slab, with imaginary modes and those under 50 cm⁻¹ raised to that, which understates the entropy of what is loosely bound.", "°C": [200, 300, 400], "rev-vdW-DF2_zero_point_change_on_adsorbing_eV": 0.01, "free_energy_of_adsorption_at_10_Pa_eV": {"rev-vdW-DF2": [-0.09, 0.17, 0.43], "r²SCAN+rVV10": [-0.24, 0.02, 0.27], "optB88-vdW": [-0.03, 0.23, 0.49], "RPBE": [0.58, 0.84, 1.1]}, "log10_rate_constant_per_s": {"rev-vdW-DF2": [3.1, 5.5, 7.1], "r²SCAN+rVV10": [1.4, 4.1, 6.0], "optB88-vdW": [3.7, 6.0, 7.5], "RPBE": [10.2, 11.3, 12.1], "range": [8.8, 7.2, 6.1], "range_without_RPBE": [2.3, 1.9, 1.5]}}, "in_rev-vdW-DF2": {"bonded": "Si to 2 Hf; H to 1 Hf (×2)", "bonds_to_the_slab_Å": {"Si2–Hf(s)": [2.77, 2.77], "H3–Hf(s)": [1.97], "H4–Hf(s)": [1.99]}, "own_bonds_Å": {"F1–Si2": 1.61, "Si2–H3": 1.62, "Si2–H4": 1.64, "Si2–F5": 1.62}, "bader_charge_e": -0.72, "bader_charges_e": {"F1": -0.86, "Si2": 2.27, "H3": -0.64, "H4": -0.63, "F5": -0.86}, "work_function_eV": {"clean": 4.4, "with_it": 5.08}, "d_band_centre_of_the_bonded_atoms_when_clean_eV": 1.42, "largest_move_of_a_slab_atom_Å": 0.12, "wavenumbers_cm-1": "61 106 117 159 172 334 337 640 664 783 836 1303 1340 1465 1546", "poses_and_their_eV_above_it_on_the_structures_mesh": [["Si to 2 Hf; H to 1 Hf (×2)", 0.0], ["Si to 2 Hf and 1 Si; H to 1 Hf (×2)", 0.06], ["F to 1 Hf; Si to 2 Hf and 1 Si; H to 1 Hf", 0.22], ["F to 1 Hf; Si to 2 Hf; H to 1 Hf", 0.23]], "structure_Å": "F1 0.00 0.00 2.80; Si2 -0.57 -0.97 1.64; H3 0.87 -1.54 1.19; H4 -2.06 -0.30 1.59; F5 -1.02 -2.30 2.45; Hf(s) 0.73 -1.36 -0.77; Hf(s) -2.21 -0.01 -0.37"}, "doubts": ["Some of these results are doubtful; see the notes after them."], "notes_on_the_results": {"doubts": ["In DFT 1 of its 5 starts didn't stay whole, and the lowest of those became SiH2F* + F*, so this minimum may be a high and short-lived one, whose energy is no guide to how strongly the face binds it."]}, "run_times": ["a search for a fragment's poses with the learned potential PET-MAD (53 atoms): 292 s on 16 vCPUs (AMD EPYC).", "relaxations with a learned potential, and not DFT (53 atoms): 22 s on one shared H100.", "rev-vdW-DF2 relaxation of a slab, 6 runs (48 to 53 atoms): 54 to 169 s each on 16 vCPUs (AMD EPYC, Intel Xeon).", "rev-vdW-DF2 single point on a slab, with a search for lower electronic states, 4 runs (48 to 53 atoms): 25 to 313 s each on 16 vCPUs (AMD EPYC, Intel Xeon).", "r²SCAN+rVV10 single point on a slab, with a search for lower electronic states, 2 runs (48 to 53 atoms): 90 to 106 s each on 16 vCPUs (AMD EPYC).", "optB88-vdW single point on a slab, with a search for lower electronic states, 2 runs (48 to 53 atoms): 50 to 107 s each on 16 vCPUs (AMD EPYC, Intel Xeon).", "RPBE single point on a slab, with a search for lower electronic states, 2 runs (48 to 53 atoms): 24 to 42 s each on 16 vCPUs (AMD EPYC).", "rev-vdW-DF2 force constants of an adsorbate by finite differences in the DFT code (53 atoms): 381 s on 16 vCPUs (Intel Xeon)."]}